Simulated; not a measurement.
{"formula": "AgCl", "space_group": "Fm-3m", "property": "infrared spectrum", "method": {"name": "r²SCAN, from the harmonic vibrations at Γ and the Born charges", "program": "our DFT code", "known_error": "In our tests of r²SCAN on 200 measured infrared and Raman lines of 41 crystals, half of the frequencies were within 1.6% and nine in ten within 7%, soft ones worst, but no intensity was compared with a measurement."}, "notes": ["By symmetry, the optical modes are T1u, seen in infrared spectra alone.", "The lines are at their harmonic, transverse frequencies. Stability away from Γ wasn't calculated. Intensities are areas, averaged over directions and for a mole of the formula as it's written. A relative one has the largest as 100. Only the main shares of the kinetic energy are given.", "The remaining notes are on the crystal's structure and ground state.", "r²SCAN puts Cu's and Ag's filled d levels too high, so such a compound's gap is typically 1 to 2 eV too narrow, and can close."], "caution": "The crystal's structure or ground state is in some doubt; see the notes after the results.", "values": {"infrared_active_lines": 1, "strongest_line_cm-1": 115, "its_intensity_km_per_mol": 217, "total_intensity_km_per_mol": 217, "highest_polar_longitudinal_frequency_cm-1": 179, "lines": [{"frequency_cm-1": 115, "symmetry": "T1u", "relative_intensity": 100, "raman_active": false, "kinetic_energy": "Cl 75%, Ag 25%"}]}, "measured": ["The measured highest zone-centre phonon that isn't an LO mode is 119 cm⁻¹, at 25 K, from reflection spectra, on a bulk crystal (Strimer and co-authors).", "A measured frequency includes anharmonicity, which a harmonic one leaves out, and a mode that the measurement doesn't see can lie higher.", "Measured: zone-centre LO phonon 196 cm⁻¹ (NaCl type).", "Measured: zone-centre LO phonon 24 meV."], "structure": {"cell": {"a": 5.546}, "sites": [["Ag", "4a", 0, 0, 0], ["Cl", "4b", 0.5, 0.5, 0.5]], "relaxed_in": "r²SCAN", "starting_structure": "a measured one from the Crystallography Open Database"}, "ground_state": {"method": "r²SCAN", "program": "our DFT code", "energy_above_hull_meV_per_atom": 0, "magnetic_order": "none"}, "notes_on_the_results": {"notes": ["The Born charges, as means over directions and each element's atoms, are 1.41 for Ag and −1.41 for Cl. A flat surface's strongest phonon polariton, at which the permittivity is −1, lies at 170 cm⁻¹.", "The remaining notes are on the crystal's structure and ground state.", "Only estimates put some other structures of this formula higher, so one may still be lower. They rest partly on a stored DFT result in VASP's r²SCAN+rVV10, shifted by a fit to the scale of our DFT code's r²SCAN, and partly on structures that a learned potential relaxed, and DFT didn't."]}, "run_times": {"this_property": ["Our DFT code, r²SCAN DFPT Γ-point phonons, permittivity and Born charges with their ground state (2 atoms, 6×6×6 k-mesh, further k-points of its own for the field's response): 16 s on 4 vCPUs (Intel Xeon)."]}}